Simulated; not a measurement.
{"formula": "CaIn2Sb", "space_group": "P4/mmm", "property": "electric field gradients and quadrupole couplings", "method": {"name": "r²SCAN+rVV10", "program": "dft", "known_error": "In our tests on 74 crystals, 83 quadrupole couplings of various elements lay typically 10% from the measured ones, and within 25% four times in five, though small ones can be far off."}, "notes": ["The gradients are for atoms at rest. Vzz is the tensor's principal value of largest size. A coupling is the size of eQVzz/h, for the isotope's tabulated quadrupole moment Q (Stone, IAEA, INDC(NDS)-0833, 2021).", "Spin–orbit coupling is left out, which can move the gradients at and beside In and Sb. In our tests it moved some heavy elements' by next to nothing, and Bi's in Bi₂Se₃ by over half."], "caution": "Some of these results are doubtful; see the notes after them.", "values": {"sites": {"Ca": {"Vzz_1e21_V_per_m2": 1.51, "asymmetry": 0.0, "isotope": "43Ca", "quadrupole_coupling_size_MHz": 1.49, "highest_NQR_line_MHz": 0.319}, "In": {"Vzz_1e21_V_per_m2": -7.88, "asymmetry": 0.11, "isotope": "115In", "quadrupole_coupling_size_MHz": 147, "highest_NQR_line_MHz": 24.5}, "Sb": {"Vzz_1e21_V_per_m2": 25.4, "asymmetry": 0.0, "Vzz_axis": "along c", "isotope": "121Sb", "quadrupole_coupling_size_MHz": 334, "highest_NQR_line_MHz": 100}}}, "structure": {"cell": {"a": 4.549, "c": 5.107}, "sites": [["Ca", "1a", 0, 0, 0], ["In", "2e", 0, 0.5, 0.5], ["Sb", "1c", 0.5, 0.5, 0]], "relaxed_in": "r²SCAN+rVV10", "starting_structure": "a calculated one from the Alexandria database"}, "ground_state": {"method": "r²SCAN+rVV10", "program": "dft", "energy_above_hull_meV_per_atom": 91, "magnetic_order": "none"}, "notes_on_the_results": {"notes": ["By Löwdin's projections, Sb's p orbital along the axis of Vzz holds 0.98 electrons, and the two across it 1.25 each on average. These counts move charge from anions to cations, so they compare only between sites with like neighbours, and to about 0.03 electron. In our tests such counts followed large changes of a gradient, but not always those of about 10%.", "At Ca and In, a coarser mesh of k-points may change the gradient by up to a quarter, or by 0.04 × 10²¹ V/m² where it is small."]}, "run_times": {"this_property": ["r²SCAN+rVV10 single point with electric field gradients, 2 runs (4 atoms): 8 s (3,564 k-points) and 17 s (9,464 k-points) on 16 vCPUs (AMD EPYC).", "r²SCAN+rVV10 single point (4 atoms, 2,016 k-points): 24 s on 4 vCPUs (AMD EPYC).", "Together these used 8.3 vCPU-minutes."]}}